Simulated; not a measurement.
{"formula": "BaCuTeF", "space_group": "P4/nmm", "property": "Seebeck coefficient against doping and temperature", "of": {"carriers": "holes"}, "method": {"name": "Boltzmann equation at a constant relaxation time, on HSE06's bands with spin–orbit coupling, as our own script fitted them to its levels and r²SCAN's", "program": "The DFT code and BoltzTraP2 26.3.1", "known_error": "In our only tests with gaps over 1 eV in r²SCAN, on three oxides and TiCoSb, whose gaps reach 2.2 eV, it fell short of all 14 measured coefficients, typically by a third. Our checks add no k-points between the lines that a note describes, so a value can occasionally be off by several times what they show, above all where many bands cross near an edge, as in a supercell."}, "notes": ["Each mass is that of one parabolic band with as many holes and the same conductivity or Seebeck coefficient.", "While one sign of carrier conducts, the coefficient depends on how the relaxation time changes with energy, and not on its length. The second set of values has scattering in proportion to the density of states, which in doped crystals missed measurements by more, nearly always falling short, and sometimes had the wrong sign.", "Doping only moves the Fermi level in the static crystal's bands, which is crude at 10²¹ per cm³. Phonon drag and polarons are left out, and whether the crystal can be so doped or so heated isn't calculated.", "The remaining notes are on the crystal's structure and ground state.", "r²SCAN puts Cu's and Ag's filled d levels too high, so such a compound's gap is typically 0.6 to 1.1 eV too narrow, and can close.", "With spin–orbit coupling a gap in r²SCAN is usually too narrow, so it needn't be nearer the real one than the gap without."], "caution": "Some of these results are doubtful; see the notes after them.", "structure": {"origin_choice": 2, "cell": {"a": 4.422, "c": 9.415}, "sites": [["Ba", "2c", 0.25, 0.25, 0.3433], ["Cu", "2a", 0.75, 0.25, 0], ["Te", "2c", 0.25, 0.25, 0.8401], ["F", "2b", 0.75, 0.25, 0.5]], "relaxed_in": "r²SCAN", "starting_structure": "a calculated one from the Materials Project"}, "values": {"net_doping_per_cm3": [1e+18, 1e+19, 1e+20, 1e+21], "seebeck_coefficient_microvolt_per_K": {"300 K": [484, 286, 101, 38], "600 K": [558, 360, 171, 69], "900 K": [614, 416, 225, 94]}, "seebeck_coefficient_with_scattering_by_density_of_states_microvolt_per_K": {"300 K": [461, 264, 79, 4], "600 K": [524, 326, 132, 19], "900 K": [565, 367, 172, 36]}, "seebeck_coefficient_by_axis_microvolt_per_K": {"a": {"300 K": [484, 286, 101, 38], "600 K": [558, 360, 171, 69], "900 K": [614, 416, 225, 94]}, "c": {"300 K": [null, null, null, null], "600 K": [null, null, null, null], "900 K": [null, null, null, null]}}, "conductivity_over_relaxation_time_1e18_per_ohm_m_s": {"300 K": [0.049, 0.49, 4.4, 26], "600 K": [0.042, 0.41, 3.8, 27], "900 K": [0.036, 0.36, 3.4, 26]}, "conductivity_over_relaxation_time_by_axis_1e18_per_ohm_m_s": {"a": {"300 K": [0.074, 0.73, 6.5, 40], "600 K": [0.063, 0.62, 5.7, 40], "900 K": [0.055, 0.54, 5.1, 39]}, "c": {"300 K": [null, null, null, null], "600 K": [null, null, null, null], "900 K": [null, null, null, null]}}, "undoped_seebeck_coefficient_microvolt_per_K": {"900 K": -355}, "undoped_seebeck_coefficient_with_scattering_by_density_of_states_microvolt_per_K": {"900 K": -774}, "undoped_seebeck_coefficient_by_axis_microvolt_per_K": {"a": {"900 K": -311}, "c": {"900 K": -1076}}, "undoped_conductivity_over_relaxation_time_1e18_per_ohm_m_s": {"900 K": 0.00013}, "undoped_conductivity_over_relaxation_time_by_axis_1e18_per_ohm_m_s": {"a": {"900 K": 0.00018}, "c": {"900 K": 2.1e-05}}, "undoped_carriers_of_each_sign_per_cm3": {"900 K": 1100000000000000.0}, "fermi_level_below_the_valence_band_top_eV": {"300 K": [-0.09, -0.03, 0.06, 0.34], "600 K": [-0.23, -0.1, 0.04, 0.32], "900 K": [-0.38, -0.2, -0.01, 0.31]}, "conductivity_mass_in_electron_masses": {"300 K": [0.57, 0.58, 0.65, 1.1], "600 K": [0.67, 0.68, 0.74, 1.1], "900 K": [0.77, 0.78, 0.82, 1.1]}, "seebeck_mass_in_electron_masses": {"300 K": [0.93, 0.91, 0.79, 1.3], "600 K": [0.82, 0.82, 0.8, 1.2], "900 K": [0.85, 0.85, 0.86, 1.1]}, "highest_power_factor_over_relaxation_time_1e10_W_per_m_K2_s": {"300 K": 5.5, "600 K": 13, "900 K": 23}, "doping_at_that_power_factor_per_cm3": {"300 K": 4e+19, "600 K": 1e+21, "900 K": 1e+21}, "seebeck_coefficient_at_that_power_factor_microvolt_per_K": {"300 K": 171, "600 K": 69, "900 K": 94}, "with_a_coefficient_of_at_least_100_microvolt_per_K": {"highest_power_factor_over_relaxation_time_1e10_W_per_m_K2_s": {"600 K": 11, "900 K": 23}, "doping_at_that_power_factor_per_cm3": {"600 K": 1e+20, "900 K": 9e+20}, "seebeck_coefficient_at_that_power_factor_microvolt_per_K": {"600 K": 162, "900 K": 100}}, "gap_of_these_bands_eV": 1.72}, "ground_state": {"method": "r²SCAN", "program": "dft", "energy_above_hull_meV_per_atom": 0, "magnetic_order": "none"}, "notes_on_the_results": {"notes": ["The bands are r²SCAN's, corrected by a fit to HSE06's own levels at 47 k-points. Near the edges the fit misses a point that is left out of it by about 2 meV, on average.", "The bands have a gap of 1.72 eV, against a gap of 1.07 eV in r²SCAN with spin–orbit coupling.", "Within 0.3 eV of their top, the valence bands have maxima at Γ (one valley).", "The sums count the calculated bands' states within 1.2 eV of the band edges, with BoltzTraP2's limit on the Fermi function's argument (fd._FD_XMAX) set to 60. For the second set, our script finds the mean squared velocity at each energy in bins of 0.005 meV, on up to eight randomly shifted k-meshes.", "BoltzTraP2 interpolated the bands from 314 k-points that symmetry leaves distinct, and misses further points near the edges by about 1 meV. The crystal's lattice planes lie up to 9.4 Å apart, so each k-point near a band edge was put on a line of 16 across the zone, at right angles to those planes. As a check, the sums were repeated with lines of half as many, and with a Fourier series that is smoother from one line to the next, each time with other random shifts. That changes the given tables of Seebeck coefficients and conductivities by 2% or less, with a coefficient's size taken as at least 86 μV/K and at most 500. The values along an axis are null wherever it conducts under 2% as well as the best, since the fit's errors of a few meV can exceed the bands' own dispersion along it.", "The undoped values hang on the gap, and the coefficient above all on the assumption that electrons and holes have the same relaxation time. At 900 K they hold only for a perfect crystal, since a real one's defects can outnumber so few carriers. At 300 and 600 K so few carriers cross the gap that they aren't given.", "The values without an axis are for grains of all orientations side by side. It can conduct under 5% as well along c as it does at best, so the coefficient there is of little use.", "The highest power factor is sought among the dopings of 10¹⁷ to 10²¹ per cm³ that give the coefficient the carriers' own sign, and leave the Fermi level within 0.5 eV of the gap. At 600 and 900 K it is still rising at one of those limits. At 600 and 900 K its coefficient is under 100 μV/K in size, so the carriers' own conduction of heat would leave a poor thermoelectric."]}, "run_times": {"this_property": ["r²SCAN+SOC single point with band energies, 5 runs (8 atoms, 75 k-points): from 15 s (bands at 30 k-points) to 44 s (bands at 95 k-points) on 16 vCPUs, summing to 2.3 min.", "r²SCAN+SOC single point with band energies, 2 runs (8 atoms, 75 k-points): 17 s (bands at 6 k-points) and 24 s (bands at 14 k-points) on 4 vCPUs (AMD EPYC).", "Gaussian-process model of a hybrid's correction to the bands, 3 runs: 1 s each on 4 vCPUs (AMD EPYC), summing to 3 s.", "HSE06+SOC single point with band energies, 2 runs (8 atoms, 18 k-points, light settings): 1.8 min (bands at 23 k-points) and 1.9 min (bands at 18 k-points) on 16 vCPUs (AMD EPYC).", "BoltzTraP2, band interpolation and Boltzmann transport, 3 runs (8 atoms, 7 bands): from 15 s (174 irreducible k-points) to 19 s (314 irreducible k-points) on 4 vCPUs (AMD EPYC), summing to 51 s.", "BoltzTraP2, band interpolation and search for valleys (8 atoms, 7 bands, 130 irreducible k-points): 4 s on 4 vCPUs (AMD EPYC).", "Together these used 1.7 vCPU-hours."]}}